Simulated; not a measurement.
{"formula": "BaZn2AlSn", "space_group": "I4mm", "property": "electric field gradients and quadrupole couplings", "method": {"name": "r²SCAN", "program": "dft", "known_error": "In our tests on 74 crystals, 83 quadrupole couplings of various elements lay typically 10% from the measured ones, and within 25% four times in five, though small ones can be far off."}, "notes": ["The gradients are for atoms at rest. Vzz is the tensor's principal value of largest size. A coupling is the size of eQVzz/h, for the isotope's tabulated quadrupole moment Q (Stone, IAEA, INDC(NDS)-0833, 2021).", "Spin–orbit coupling is left out, which can move the gradients at and beside Sn. In our tests it moved some heavy elements' by next to nothing, and Bi's in Bi₂Se₃ by over half."], "caution": "Some of these results are doubtful; see the notes after them.", "structure": {"cell": {"a": 4.64, "c": 11.208}, "sites": [["Ba", "2a", 0, 0, 0], ["Zn", "4b", 0, 0.5, 0.2358], ["Al", "2a", 0, 0, 0.6234], ["Sn", "2a", 0, 0, 0.3729]], "relaxed_in": "r²SCAN", "starting_structure": "a calculated one from the Open Quantum Materials Database"}, "values": {"sites": {"Ba": {"Vzz_1e21_V_per_m2": 3.75, "asymmetry": 0.0, "isotope": "137Ba", "quadrupole_coupling_size_MHz": 21.4, "highest_NQR_line_MHz": 10.7}, "Zn": {"Vzz_1e21_V_per_m2": -3.11, "asymmetry": 0.32, "isotope": "67Zn", "quadrupole_coupling_size_MHz": 9.19, "highest_NQR_line_MHz": 2.7}, "Al": {"Vzz_1e21_V_per_m2": 0.93, "asymmetry": 0.0, "Vzz_axis": "along c (towards a neighbouring Sn)", "isotope": "27Al", "quadrupole_coupling_size_MHz": 3.31, "highest_NQR_line_MHz": 0.994}, "Sn": {"Vzz_1e21_V_per_m2": 2.6, "asymmetry": 0.0}}}, "ground_state": {"method": "r²SCAN", "program": "dft", "energy_above_hull_meV_per_atom": 34, "magnetic_order": "none"}, "notes_on_the_results": {"notes": ["By Löwdin's projections, Al's p orbital along the axis of Vzz holds 0.80 electrons, and the two across it 0.95 each on average. These counts move charge from anions to cations, so they compare only between sites with like neighbours, and to about 0.03 electron. In our tests an imbalance of under 0.2 electron followed the gradient poorly.", "At Ba, Zn and Sn, a coarser mesh of k-points may change the gradient by up to a quarter, or by 0.04 × 10²¹ V/m² where it is small."]}, "run_times": {"this_property": ["r²SCAN single point with electric field gradients (5 atoms, 3,888 k-points): 15 s on 16 vCPUs (AMD EPYC).", "r²SCAN single point with electric field gradients (5 atoms, 1,600 k-points): 23 s on 4 vCPUs (AMD EPYC).", "r²SCAN single point (5 atoms, 864 k-points): 18 s on 4 vCPUs (AMD EPYC).", "Together these used 6.7 vCPU-minutes."]}}